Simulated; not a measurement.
{"formula": "W3MoTe2Se2S4", "space_group": "P3m1", "property": "Bader charges", "method": {"name": "r²SCAN+rVV10, with Bader's analysis of the density", "program": "our DFT code", "known_error": "In our tests on over 100 crystals, our DFT code's and VASP's mean charges of an element differed by 0.01 e in the median, and by about 0.3 e at most, in perchlorates, where our DFT code's match a calculation with all the electrons."}, "notes": ["Sites are numbered by element in the order of the structure's list, and are given only where an element's atoms differ by 0.05 e or more.", "A Bader charge is not an oxidation state: in a salt it's usually smaller, and in an alloy it also counts how the atoms share the space.", "Our own script averages the atoms' charges, and gives any maximum of the density on a bond between two like atoms of a non-metal or metalloid to those atoms.", "Electrons between the atoms, as in an electride, count as an atom's unless the density has a maximum there.", "The values leave out spin–orbit coupling."], "caution": "The crystal's structure or ground state is in some doubt; see the notes after the results.", "structure": {"cell": {"a": 3.287, "c": 26.198}, "sites": [["W", "1a", 0, 0, 0], ["W", "1a", 0, 0, 0.4906], ["W", "1b", "1/3", "2/3", 0.7336], ["Mo", "1b", "1/3", "2/3", 0.2562], ["Te", "1b", "1/3", "2/3", 0.0728], ["Te", "1b", "1/3", "2/3", 0.9272], ["Se", "1a", 0, 0, 0.6699], ["Se", "1a", 0, 0, 0.7974], ["S", "1a", 0, 0, 0.1981], ["S", "1a", 0, 0, 0.3142], ["S", "1b", "1/3", "2/3", 0.4324], ["S", "1b", "1/3", "2/3", 0.5488]], "relaxed_in": "r²SCAN+rVV10", "starting_structure": "a calculated one from the Alexandria database"}, "values": {"mean_charges_e": {"W": 1.1, "Mo": 1.35, "Te": -0.29, "Se": -0.59, "S": -0.72}, "charges_of_unlike_sites_e": {"W1": 0.64, "W2": 1.49, "W3": 1.17, "S1": -0.7, "S2": -0.68, "S3": -0.74, "S4": -0.76}, "mean_basin_volumes_Å3": {"W": 14.4, "Mo": 13.0, "Te": 26.7, "Se": 23.7, "S": 22.1}}, "ground_state": {"method": "r²SCAN+rVV10", "program": "our DFT code", "energy_above_hull_meV_per_atom": 95, "magnetic_order": "none"}, "notes_on_the_results": {"notes": ["The remaining notes are on the crystal's structure and ground state.", "Another structure of this formula, one from the Materials Project in space group P3m1 too but with its atoms arranged differently, lies 35 meV per atom below the crystal.", "The ground state's bands, in r²SCAN+rVV10, touch or overlap only slightly, and that functional can close a real gap.", "Spin–orbit coupling takes the ground state's density of states at the Fermi level from 0.06 to 0.08 per eV per atom."]}, "run_times": {"this_property": ["Our DFT code, r²SCAN+rVV10 single point with Bader charges (12 atoms, 450 k-points): 22 s on 16 vCPUs (Intel Xeon)."]}}